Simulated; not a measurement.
{"defect": "a vacancy of O", "place": "0.5 Å into the amorphous HfO₂ from interface 1, amorphous La₂O₃ under amorphous HfO₂", "stack": "amorphous La₂O₃ on amorphous HfO₂", "series": ["the O vacancy in a stack of amorphous La₂O₃ on amorphous HfO₂, by its depth at interface 1, amorphous La₂O₃ under amorphous HfO₂"], "model": "The clean cell has 210 atoms and is 11.0 × 11.0 Å in the plane. It repeats 13 Å of amorphous La₂O₃ and 12 Å of amorphous HfO₂, with no vacuum. The periodic stack has 13 Å of amorphous La₂O₃ and 12 Å of amorphous HfO₂, with two abrupt interfaces and no hydrogen. Both glasses were melted and quenched together, with walls to keep their cations from mixing, on the learned potential NEP89, and then annealed on the learned potential PET-MAD, while a restraint kept the layers from polarising along the normal. This one was chosen from 8 that r²SCAN relaxed, by their energies, gaps, built-in fields and odd coordinations. r²SCAN aged it by keeping whichever of 280 local disturbances lowered it, and relaxed its atoms and its period at a fixed area. It is one model of many possible local structures.", "method": "Plane-wave PAW DFT in our DFT code, with waves that fade out about a cutoff of 510 eV and end at 561, the one k-point (¼, ¼, ¼) and 0.01 eV of Gaussian smearing. The meta-GGA r²SCAN and the screened hybrid HSE06 each relaxed all the atoms, at a fixed lattice. The learned potential PET-MAD, which knows no charge, relaxed 40 starts near this site and proposed 6 forms. Rough neutral single points, and then the relaxed states' orbitals, suggested which charges could be stable with the Fermi level between about -0.7 and 5.0 eV on HSE06's scale below. No charge past ±4 was tried, nor past ±2 in a cell that differs from the clean one only by an O atom or an added H. r²SCAN relaxed the likeliest forms, and some that were built by rule, with the charge +2, +1, 0, −1 or −2. In each charge that it held, it also relaxed any new form among the lowest two that another learned potential found from those forms and 32 or more distortions. That search had two rounds, whose starts and forms are counted together, repeats included. The second had more and other distortions, and handed up to twice as many forms to r²SCAN. HSE06 relaxed the lowest of them and further starts, with the charge +2, +1, 0, −1 or −2. Each charge's lowest state was then solved again, in every functional, with a free spin and a search for lower electronic states. A charge counts only if it stays at the defect. Its periodic images are removed by this study's own solution of Komsa and Pasquarello's model, with a Gaussian charge and a fitted dipole between layers of calculated permittivity, lined up at the far atoms. As a check, HSE06 relaxed each state again in a cell of twice the area, without that search. A layer's band edges are calculated apart, in the same functional on a k-mesh, and lined up by the potential at its inner atoms. They are the bulk material's, and lack a thin layer's confinement, though a monolayer's are those of the lone sheet. A crystal's have r²SCAN's shift from spin–orbit coupling, which nothing else has, and a glass's lie in the tails of its bands. No energy has vibrations or temperature.", "known_errors": "Against 10 measured levels of dangling bonds at Si and SiC under SiO₂, HSE06 was 0.58 eV off on average (28% of the gap). That failed our check, as it did no better between like cases than predicting no change. On Si its +1/0 levels were on average 0.31 eV too low (28%), and its 0/−1 levels 0.13 eV too high (12%). On SiC those of a C adatom over a second-layer C, which may not be the measured centre, were 2.01 eV too high (62%). Against 46 measured levels of main-group defects in bulk crystals, placed in the middle of such stacks' channels, HSE06 gave a value for 43, and was 0.13 eV off on average (7% of the gap). That missed our marks, but beat predicting no change between like cases. Against 24 measured levels of transition metals placed likewise, HSE06 was 0.18 eV off on average (13% of the gap). That passed our check. Against 9 measured levels in insulators, which are less surely assigned, HSE06 gave a value for 7, and was 0.54 eV off on average (8% of the insulator's calculated gap), mostly too low. That missed our marks, but beat predicting no change between like cases. Against 36 measured valence offsets at insulators, HSE06 was 0.73 eV off on average (36% of their size), mostly too low. That missed our marks, but beat predicting no change between like cases. HSE06's isotropic hyperfine couplings were a median of 22% from 9 measured ones. That missed our marks, but beat predicting no change between like cases. A 4×4 k-mesh moved r²SCAN's formation energies of seven defects by up to 0.03 eV (about 1%) in a stack on Si that is 12 Å wide, and a Si vacancy's by 0.18 eV (about 5%) in one of 11 Å. The search for forms had one round unless the method says two, and it can miss a lower one, above all in a glass. After one round, a harder search put some charge over 0.1 eV lower in r²SCAN in 18 of 70 random defects, by 0.55 eV on average (19% of those formation energies) and up to 1.3. After two, a third round did so in 8 of 50 others, by 0.47 eV on average (23% of those formation energies) and up to 1.0. A state with fewer than two unpaired electrons had our DFT code's light search for lower electronic states, and its standard one lowered none of 180 such states. In 139 defects, VASP's r²SCAN levels on the same structures differed by 0.02 eV on average (0.8% of the first layer's HSE06 gap).", "notes": ["No vacancy was annealed. An ionic glass can close up around an ionised one, so charge +2 may reach lower forms, which would raise its levels. In two bulk cells of amorphous IGZO, anneals gained 0.5 to 0.9 eV, though much of that may have been the glass's own ageing.", "A level within about 1 eV of an edge of amorphous HfO₂ may be that of a carrier which the glass traps by itself, beside the defect.", "In the cell of twice the area, the stack rearranged far from the defect in charge −2, so that gives no check."], "conventions": "Edges, levels and orbitals count from each functional's own valence edge of amorphous La₂O₃, where that layer comes nearest to the defect. A formation energy has the Fermi level there, and exchanges atoms with O₂ molecules. Atoms keep their numbers in the clean stack. The near atoms' places count from the defect's centre, with z across the layers. Each is at its periodic image nearest that, so a bond may cross the cell's edge. An IAO charge is an atom's charge in our DFT code's intrinsic atomic orbitals. A distortion includes any shift of whole layers against each other, which so small a cell can exaggerate.", "the_site_in_the_clean_stack_in_HSE06": {"atoms": [{"atom": "O190", "bonds_angstrom": ["Hf 2.033", "Hf 2.082", "La 2.453", "La 2.775"], "bond_angles_degrees": [98.0, 100.2, 102.8, 111.5, 113.1, 125.6], "iao_charge": -0.72}], "distances_between_its_neighbours_angstrom": [3.43, 3.69, 3.72, 3.75, 4.0, 4.09]}, "band_edges_eV": {"HSE06": {"amorphous La₂O₃": {"valence": 0.0, "conduction": 4.72}, "amorphous HfO₂": {"valence": -0.68, "conduction": 4.87}}, "HISS": {"amorphous La₂O₃": {"valence": 0.0, "conduction": 5.35}, "amorphous HfO₂": {"valence": -0.84, "conduction": 5.52}}, "TASK": {"amorphous La₂O₃": {"valence": 0.0, "conduction": 4.85}, "amorphous HfO₂": {"valence": -0.67, "conduction": 4.64}}, "r²SCAN": {"amorphous La₂O₃": {"valence": 0.0, "conduction": 3.73}, "amorphous HfO₂": {"valence": -0.56, "conduction": 3.88}}}, "lowest held charges as the Fermi level rises through the gap of amorphous La₂O₃": {"HSE06": ["+2", "+1", "0", "−1", "−2"], "HISS": ["+2", "+1", "0", "−1", "−2"], "TASK": ["+2", "+1", "0", "−1", "−2"], "r²SCAN": ["+2", "+1", "0", "−1"]}, "charge_transition_levels": [{"charges": "+2/+1", "eV": {"HSE06": 3.57, "HISS": 4.07, "TASK": 3.18, "r²SCAN": 2.86}, "against amorphous La₂O₃": {"in the gap": ["HSE06", "HISS", "TASK", "r²SCAN"]}, "in_HSE06": {"both_charges_can_be_the_lowest": true, "mass_weighted_distortion_angstrom_root_u": 8.5, "note": "The two charges differ in their bonds, so the distortion and any relaxation energy include that rebonding, which may have a barrier.", "from the edges of amorphous La₂O₃, eV": {"over_valence": 3.57, "under_conduction": 1.15}, "from the edges of amorphous HfO₂, eV": {"over_valence": 4.25, "under_conduction": 1.3}, "at the fixed atoms of charge +2": {"vertical_level_eV": 4.78, "relaxation_energy_eV": 1.22}, "at the fixed atoms of charge +1": {"vertical_level_eV": 2.12, "relaxation_energy_eV": 1.45}, "eV in a cell of twice the area": 3.61}}, {"charges": "+1/0", "eV": {"HSE06": 3.62, "HISS": 4.17, "TASK": 3.21, "r²SCAN": 3.0}, "against amorphous La₂O₃": {"in the gap": ["HSE06", "HISS", "TASK", "r²SCAN"]}, "in_HSE06": {"both_charges_can_be_the_lowest": true, "mass_weighted_distortion_angstrom_root_u": 8.1, "note": "The two charges differ in their bonds, so the distortion and any relaxation energy include that rebonding, which may have a barrier.", "from the edges of amorphous La₂O₃, eV": {"over_valence": 3.62, "under_conduction": 1.1}, "from the edges of amorphous HfO₂, eV": {"over_valence": 4.3, "under_conduction": 1.25}, "at the fixed atoms of charge +1": {"vertical_level_eV": 4.6, "relaxation_energy_eV": 0.98}, "at the fixed atoms of charge 0": {"vertical_level_eV": 2.51, "relaxation_energy_eV": 1.11}, "eV in a cell of twice the area": 3.59}}, {"charges": "0/−1", "eV": {"HSE06": 4.29, "HISS": 4.89, "TASK": 3.58, "r²SCAN": 3.5}, "against amorphous La₂O₃": {"in the gap": ["HSE06", "HISS", "TASK", "r²SCAN"]}, "in_HSE06": {"both_charges_can_be_the_lowest": true, "mass_weighted_distortion_angstrom_root_u": 9.6, "note": "The two charges differ in their bonds, so the distortion and any relaxation energy include that rebonding, which may have a barrier.", "from the edges of amorphous La₂O₃, eV": {"over_valence": 4.29, "under_conduction": 0.43}, "from the edges of amorphous HfO₂, eV": {"over_valence": 4.97, "under_conduction": 0.58}, "at the fixed atoms of charge −1": {"vertical_level_eV": 3.27, "relaxation_energy_eV": 1.02}, "eV in a cell of twice the area": 4.24}}, {"charges": "−1/−2", "eV": {"HSE06": 4.41, "HISS": 5.0, "TASK": 3.96, "r²SCAN": 3.75}, "against amorphous La₂O₃": {"in the gap": ["HSE06", "HISS", "TASK"], "over the conduction edge": ["r²SCAN"]}, "in_HSE06": {"both_charges_can_be_the_lowest": true, "from the edges of amorphous La₂O₃, eV": {"over_valence": 4.41, "under_conduction": 0.32}, "from the edges of amorphous HfO₂, eV": {"over_valence": 5.09, "under_conduction": 0.47}, "at the fixed atoms of charge −1": {"vertical_level_eV": 5.04, "relaxation_energy_eV": 0.64}, "at the fixed atoms of charge −2": {"vertical_level_eV": 3.68, "relaxation_energy_eV": 0.73}}}], "U = E(q+1) + E(q−1) − 2E(q), in eV, by q": {"+1": {"HSE06": 0.05, "HISS": 0.09, "TASK": 0.03, "r²SCAN": 0.15}, "0": {"HSE06": 0.67, "HISS": 0.73, "TASK": 0.38, "r²SCAN": 0.5}, "−1": {"TASK": 0.37, "r²SCAN": 0.24}}, "charge_states": [{"charge": "+2", "formation_energy_eV": {"HSE06": -0.95, "HISS": -1.66, "r²SCAN": 0.75}, "in_HSE06": {"net_spin_moment_mu_B": 0, "atoms": [{"atom": "Hf107", "bonds_angstrom": {"O135": 2.09, "O165": 2.11, "O147": 2.113, "O179": 2.148, "O152": 2.167, "O140": 2.226, "O151": 2.261}, "iao_charge": 1.54, "iao_charge_in_the_clean_stack": 1.56}, {"atom": "Hf116", "bonds_angstrom": {"O81": 1.959, "O156": 2.056, "O80": 2.063, "O151": 2.133, "O85": 2.168, "O131": 2.187}, "iao_charge": 1.45, "iao_charge_in_the_clean_stack": 1.47}, {"atom": "La35", "bonds_angstrom": {"O64": 2.264, "O194": 2.379, "O169": 2.424, "O58": 2.428, "O62": 2.488, "O87": 2.677, "O81": 3.046}, "iao_charge": 1.13, "iao_charge_in_the_clean_stack": 1.14}, {"atom": "La26", "bonds_angstrom": {"O81": 2.384, "O40": 2.42, "O47": 2.451, "O62": 2.468, "O75": 2.581, "O65": 2.608, "O135": 2.672}, "iao_charge": 1.16, "iao_charge_in_the_clean_stack": 1.14}, {"atom": "La13", "bonds_angstrom": {"O204": 2.283, "O37": 2.381, "O76": 2.445, "O69": 2.504, "O38": 2.529, "O44": 2.676}, "iao_charge": 1.1, "iao_charge_in_the_clean_stack": 1.11}, {"atom": "O41", "bonds_angstrom": {"La25": 2.384, "La6": 2.509, "La31": 2.526, "La27": 2.621}, "bond_angles_degrees": [87.4, 98.2, 100.0, 105.8, 112.3, 149.2], "iao_charge": -0.77, "iao_charge_in_the_clean_stack": -0.76}, {"atom": "La14", "bonds_angstrom": {"O181": 2.283, "O57": 2.358, "O79": 2.365, "O76": 2.416, "O197": 2.458}, "iao_charge": 1.1, "iao_charge_in_the_clean_stack": 1.14}, {"atom": "O47", "bonds_angstrom": {"La21": 2.375, "La26": 2.451, "La2": 2.452, "La4": 2.696}, "bond_angles_degrees": [87.2, 96.8, 99.3, 102.2, 126.3, 137.1], "iao_charge": -0.76, "iao_charge_in_the_clean_stack": -0.78}], "distances_across_the_defect_angstrom": {"Hf107–Hf116": 3.87, "Hf116–La35": 3.92, "Hf116–La26": 4.17, "Hf107–La26": 4.2, "La35–La26": 4.36, "Hf107–La35": 4.52}, "new_bonds_angstrom": {"La26–O47": 2.45, "La27–O41": 2.62, "La35–O81": 3.05, "Hf107–O140": 2.23}, "broken_bonds_angstrom": {"La13–O41": 3.93, "La14–O47": 4.39, "La18–O37": 3.39, "Hf119–O140": 2.9}, "largest_move_of_a_host_atom_angstrom": {"within 5 Å": 1.43, "beyond": 0.85}, "included_correction_for_periodic_images_eV": 0.15, "near_atoms_angstrom": {"O81": [-0.29, 0.45, -1.28], "Hf116": [-0.68, 2.06, -0.24], "O151": [-1.77, 0.91, 1.19], "Hf107": [-1.09, -1.11, 1.94], "O62": [1.14, -1.94, -1.21], "La35": [2.6, -0.07, -0.47], "O135": [-1.18, -2.42, 0.31], "O152": [0.69, -0.1, 2.66], "O131": [0.71, 2.5, 1.39], "La26": [-1.08, -1.59, -2.23], "O194": [2.41, -1.76, 1.2], "Hf92": [0.85, -3.2, 0.26], "O80": [0.42, 3.03, -1.69], "O179": [0.4, -2.62, 2.29], "O64": [2.4, 0.27, -2.69], "O156": [-2.55, 2.55, -0.94], "La21": [0.69, 1.48, -3.46], "O147": [-3.19, -1.25, 1.74], "O65": [-3.37, -1.67, -0.97], "O169": [3.4, 1.31, 1.36], "O165": [-1.87, -0.18, 3.66], "O85": [-0.9, 4.1, 0.46], "O47": [-0.73, -0.25, -4.25], "O58": [3.88, -2.02, -1.13], "O140": [-1.88, -2.8, 3.14], "O75": [0.26, -3.17, -3.77], "O87": [4.84, 1.33, -0.9], "O40": [-2.89, -2.11, -3.76], "La4": [-3.3, 0.03, -5.04], "La2": [-0.58, -2.12, -5.82], "O37": [-2.74, 2.3, -5.34], "O69": [-5.42, 1.13, -5.63], "O79": [-1.37, -0.83, -7.73], "O181": [0.15, 3.34, -7.6], "La14": [-0.7, 1.36, -8.34], "La13": [-4.43, 3.11, -6.81], "O38": [-4.12, 5.29, -5.57], "O76": [-3.08, 1.79, -8.36], "O204": [4.53, 4.13, -6.79], "O197": [0.88, 0.21, -9.83], "O44": [-3.27, 4.97, -8.34], "La31": [3.38, 0.87, -9.73], "O57": [-0.8, 2.54, -10.37], "La6": [-3.2, 2.67, -10.61], "O41": [5.32, 2.32, -10.45], "La25": [4.6, 4.57, -10.13], "La27": [4.9, 1.47, 11.97]}}, "change of HSE06's formation energy in a cell of twice the area, eV": -0.02}, {"charge": "+1", "formation_energy_eV": {"HSE06": 2.62, "HISS": 2.41, "r²SCAN": 3.6}, "in_HSE06": {"net_spin_moment_mu_B": 1, "atoms": [{"atom": "Hf107", "bonds_angstrom": {"O165": 2.101, "O135": 2.125, "O147": 2.13, "O179": 2.159, "O151": 2.161, "O152": 2.252}, "iao_charge": 1.39, "iao_charge_in_the_clean_stack": 1.56}, {"atom": "Hf116", "bonds_angstrom": {"O81": 1.993, "O80": 2.015, "O151": 2.12, "O156": 2.122, "O85": 2.175, "O131": 2.307}, "iao_charge": 1.35, "iao_charge_in_the_clean_stack": 1.47}, {"atom": "La35", "bonds_angstrom": {"O64": 2.305, "O194": 2.392, "O169": 2.4, "O58": 2.42, "O62": 2.509, "O87": 2.622, "O206": 3.071}, "iao_charge": 1.03, "iao_charge_in_the_clean_stack": 1.14}, {"atom": "La26", "bonds_angstrom": {"O81": 2.268, "O40": 2.391, "O62": 2.48, "O65": 2.562, "O47": 2.595, "O135": 2.657, "O75": 2.66}, "iao_charge": 1.12, "iao_charge_in_the_clean_stack": 1.14}, {"atom": "La13", "bonds_angstrom": {"O204": 2.283, "O37": 2.379, "O76": 2.462, "O69": 2.479, "O38": 2.53, "O44": 2.692}, "iao_charge": 1.09, "iao_charge_in_the_clean_stack": 1.11}, {"atom": "O41", "bonds_angstrom": {"La25": 2.378, "La6": 2.507, "La31": 2.522, "La27": 2.639}, "bond_angles_degrees": [87.2, 98.2, 100.1, 106.1, 112.0, 149.0], "iao_charge": -0.77, "iao_charge_in_the_clean_stack": -0.76}, {"atom": "La14", "bonds_angstrom": {"O181": 2.285, "O57": 2.36, "O79": 2.367, "O76": 2.414, "O197": 2.46}, "iao_charge": 1.1, "iao_charge_in_the_clean_stack": 1.14}, {"atom": "O47", "bonds_angstrom": {"La2": 2.35, "La21": 2.37, "La26": 2.595, "La4": 2.679}, "bond_angles_degrees": [91.5, 94.6, 97.5, 97.8, 122.4, 141.2], "iao_charge": -0.76, "iao_charge_in_the_clean_stack": -0.78}], "distances_across_the_defect_angstrom": {"Hf107–Hf116": 3.53, "Hf116–La35": 3.96, "Hf107–La26": 4.03, "Hf116–La26": 4.08, "Hf107–La35": 4.28, "La35–La26": 4.47}, "new_bonds_angstrom": {"La26–O47": 2.59, "La27–O41": 2.64, "La35–O206": 3.07}, "broken_bonds_angstrom": {"La13–O41": 3.91, "La14–O47": 4.22}, "largest_move_of_a_host_atom_angstrom": {"within 5 Å": 1.04, "beyond": 0.85}, "hirshfeld_spins": {"Hf107": 0.32, "Hf116": 0.23}, "hyperfine_couplings_MHz": [{"atom": "Hf107", "isotope": "Hf-177", "isotropic": 205.4, "principal_values": [194.7, 195.8, 225.7]}, {"atom": "La35", "isotope": "La-139", "isotropic": 166.2, "principal_values": [152.1, 154.2, 192.4]}, {"atom": "Hf116", "isotope": "Hf-177", "isotropic": 96.3, "principal_values": [88.1, 88.9, 111.7]}, {"atom": "O81", "isotope": "O-17", "isotropic": -12.8, "principal_values": [-24.1, -7.4, -6.9]}], "localised_orbitals": [{"eV": 2.52, "spin": "up", "filling": 1.0, "share_on_the_near_atoms": 0.91, "largest_shares": {"Hf107": 0.28, "Hf116": 0.18, "La35": 0.09, "O81": 0.08}}, {"eV": 4.41, "spin": "down", "filling": 0.0, "share_on_the_near_atoms": 0.77, "largest_shares": {"Hf107": 0.21, "Hf116": 0.17, "La35": 0.09, "O81": 0.06}}], "included_correction_for_periodic_images_eV": 0.03, "near_atoms_angstrom": {"O81": [-1.02, 0.63, -1.72], "Hf116": [-0.69, 2.0, -0.31], "Hf107": [-0.95, -0.86, 1.73], "O151": [-1.83, 1.04, 1.2], "O62": [1.1, -1.88, -1.18], "O135": [-1.15, -2.41, 0.3], "La35": [2.68, -0.08, -0.41], "O152": [0.85, 0.05, 2.73], "La26": [-1.13, -1.58, -2.22], "O131": [0.7, 2.54, 1.45], "O194": [2.41, -1.8, 1.23], "Hf92": [0.87, -3.16, 0.29], "O80": [0.61, 2.84, -1.6], "O179": [0.32, -2.49, 2.36], "O64": [2.29, 0.25, -2.66], "O147": [-3.04, -1.25, 1.75], "O156": [-2.63, 2.61, -0.93], "O65": [-3.35, -1.66, -0.96], "La21": [0.63, 1.45, -3.53], "O169": [3.43, 1.31, 1.4], "O165": [-1.74, -0.28, 3.59], "O85": [-0.9, 4.04, 0.41], "O47": [-0.7, -0.29, -4.44], "O58": [3.88, -2.07, -1.09], "O75": [0.29, -3.19, -3.8], "O87": [4.82, 1.34, -0.89], "O40": [-2.9, -2.11, -3.74], "O206": [5.07, -1.0, 1.28], "La4": [-3.29, 0.02, -5.01], "La2": [-0.54, -2.16, -5.86], "O37": [-2.73, 2.29, -5.31], "O69": [-5.42, 1.13, -5.65], "O79": [-1.33, -0.87, -7.81], "O181": [0.17, 3.34, -7.58], "La14": [-0.66, 1.34, -8.33], "La13": [-4.42, 3.09, -6.79], "O38": [-4.09, 5.27, -5.55], "O76": [-3.03, 1.78, -8.35], "O204": [4.56, 4.15, -6.8], "O197": [0.92, 0.22, -9.84], "O44": [-3.26, 4.95, -8.35], "La31": [3.41, 0.88, -9.73], "O57": [-0.77, 2.54, -10.36], "La6": [-3.17, 2.68, -10.59], "O41": [5.35, 2.34, -10.43], "La25": [4.64, 4.58, -10.12], "La27": [4.93, 1.49, 11.97]}}, "change of HSE06's formation energy in a cell of twice the area, eV": 0.02, "higher_forms_without_the_electronic_search": {"r²SCAN": [{"eV_higher": 0.4, "net_spin_moment_mu_B": 1, "new_bonds_angstrom": {"La26–O47": 2.56, "La27–O41": 2.63, "La35–O80": 2.51, "Hf107–O140": 2.19}, "broken_bonds_angstrom": {"La13–O41": 3.9, "La14–O47": 4.24, "La18–O37": 3.38, "Hf119–O140": 2.89, "Hf130–O152": 2.97}}]}}, {"charge": "0", "formation_energy_eV": {"HSE06": 6.25, "HISS": 6.58, "r²SCAN": 6.6}, "in_HSE06": {"net_spin_moment_mu_B": 0, "atoms": [{"atom": "Hf107", "bonds_angstrom": {"O147": 2.143, "O135": 2.157, "O151": 2.188, "O165": 2.202, "O152": 2.207, "O179": 2.219}, "iao_charge": 1.29, "iao_charge_in_the_clean_stack": 1.56}, {"atom": "Hf116", "bonds_angstrom": {"O81": 1.99, "O80": 2.01, "O151": 2.094, "O156": 2.21, "O85": 2.216, "O131": 2.544}, "iao_charge": 1.21, "iao_charge_in_the_clean_stack": 1.47}, {"atom": "La35", "bonds_angstrom": {"O64": 2.325, "O194": 2.405, "O169": 2.452, "O62": 2.511, "O58": 2.577, "O87": 2.757, "O80": 2.986}, "iao_charge": 1.01, "iao_charge_in_the_clean_stack": 1.14}, {"atom": "La26", "bonds_angstrom": {"O81": 2.312, "O40": 2.399, "O62": 2.454, "O65": 2.535, "O135": 2.618, "O47": 2.732, "O75": 2.803}, "iao_charge": 1.05, "iao_charge_in_the_clean_stack": 1.14}, {"atom": "La13", "bonds_angstrom": {"O204": 2.286, "O37": 2.369, "O69": 2.451, "O76": 2.476, "O38": 2.523, "O44": 2.716}, "iao_charge": 1.07, "iao_charge_in_the_clean_stack": 1.11}, {"atom": "O41", "bonds_angstrom": {"La25": 2.376, "La6": 2.507, "La31": 2.524, "La27": 2.658}, "bond_angles_degrees": [86.9, 98.5, 100.0, 106.1, 112.3, 149.0], "iao_charge": -0.77, "iao_charge_in_the_clean_stack": -0.76}, {"atom": "La14", "bonds_angstrom": {"O181": 2.291, "O57": 2.362, "O79": 2.367, "O76": 2.415, "O197": 2.457}, "iao_charge": 1.1, "iao_charge_in_the_clean_stack": 1.14}, {"atom": "O47", "bonds_angstrom": {"La2": 2.313, "La21": 2.349, "La4": 2.671, "La26": 2.732}, "bond_angles_degrees": [90.6, 92.7, 93.8, 98.2, 121.0, 144.0], "iao_charge": -0.75, "iao_charge_in_the_clean_stack": -0.78}], "distances_across_the_defect_angstrom": {"Hf107–Hf116": 3.34, "Hf116–La35": 3.66, "Hf116–La26": 3.76, "Hf107–La26": 3.84, "Hf107–La35": 4.03, "La35–La26": 4.21}, "new_bonds_angstrom": {"La26–O47": 2.73, "La27–O41": 2.66, "La35–O80": 2.99}, "broken_bonds_angstrom": {"La13–O41": 3.93, "La14–O47": 4.09, "La18–O37": 3.41}, "largest_move_of_a_host_atom_angstrom": {"within 5 Å": 0.92, "beyond": 0.84}, "localised_orbitals": [{"eV": 2.82, "spin": "both", "filling": 1.0, "share_on_the_near_atoms": 0.89, "largest_shares": {"Hf107": 0.27, "Hf116": 0.24, "La35": 0.1, "O151": 0.06}}], "included_correction_for_periodic_images_eV": -0.01, "near_atoms_angstrom": {"Hf116": [-0.8, 1.8, -0.37], "Hf107": [-0.95, -0.87, 1.63], "La35": [2.39, 0.01, -0.45], "O151": [-1.94, 1.04, 1.22], "O81": [-1.28, 0.82, -2.03], "O62": [1.07, -1.97, -1.24], "O135": [-1.19, -2.51, 0.25], "O152": [0.8, -0.05, 2.69], "La26": [-1.15, -1.49, -2.16], "O80": [0.84, 2.4, -1.36], "O131": [0.68, 2.52, 1.57], "O194": [2.36, -1.77, 1.16], "Hf92": [0.83, -3.25, 0.23], "O179": [0.29, -2.58, 2.29], "O64": [2.2, 0.16, -2.76], "O147": [-3.05, -1.31, 1.73], "O169": [3.38, 1.29, 1.39], "O156": [-2.82, 2.54, -0.88], "O65": [-3.38, -1.68, -0.97], "La21": [0.58, 1.47, -3.6], "O165": [-1.8, -0.26, 3.57], "O85": [-0.95, 3.89, 0.35], "O58": [3.84, -2.0, -1.14], "O47": [-0.67, -0.27, -4.56], "O75": [0.29, -3.2, -3.84], "O87": [4.74, 1.37, -0.91], "O40": [-2.86, -2.12, -3.72], "La4": [-3.29, 0.0, -4.99], "La2": [-0.53, -2.17, -5.87], "O37": [-2.74, 2.26, -5.28], "O69": [-5.43, 1.12, -5.68], "O79": [-1.32, -0.9, -7.87], "O181": [0.18, 3.33, -7.58], "La14": [-0.63, 1.32, -8.33], "La13": [-4.4, 3.07, -6.77], "O38": [-4.05, 5.25, -5.55], "O76": [-3.0, 1.76, -8.34], "O204": [4.58, 4.14, -6.82], "O197": [0.94, 0.2, -9.86], "O44": [-3.24, 4.94, -8.36], "La31": [3.42, 0.88, -9.75], "O57": [-0.75, 2.52, -10.35], "La6": [-3.15, 2.67, -10.58], "O41": [5.37, 2.33, -10.43], "La25": [4.67, 4.58, -10.11], "La27": [4.94, 1.49, 11.94]}}, "change of HSE06's formation energy in a cell of twice the area, eV": -0.02}, {"charge": "−1", "formation_energy_eV": {"HSE06": 10.54, "HISS": 11.48, "r²SCAN": 10.11}, "in_HSE06": {"net_spin_moment_mu_B": 1, "atoms": [{"atom": "Hf107", "bonds_angstrom": {"O147": 2.123, "O151": 2.169, "O135": 2.198, "O165": 2.239, "O152": 2.281, "O179": 2.32}, "iao_charge": 1.21, "iao_charge_in_the_clean_stack": 1.56}, {"atom": "Hf116", "bonds_angstrom": {"O80": 2.01, "O81": 2.05, "O151": 2.12, "O156": 2.16, "O85": 2.283}, "iao_charge": 1.15, "iao_charge_in_the_clean_stack": 1.47}, {"atom": "La35", "bonds_angstrom": {"O64": 2.351, "O194": 2.428, "O169": 2.483, "O62": 2.514, "O58": 2.687, "O87": 2.762, "O80": 2.773}, "iao_charge": 1.01, "iao_charge_in_the_clean_stack": 1.14}, {"atom": "La26", "bonds_angstrom": {"O81": 2.4, "O40": 2.422, "O135": 2.448, "O62": 2.452, "O65": 2.472, "O75": 3.01}, "iao_charge": 0.9, "iao_charge_in_the_clean_stack": 1.14}, {"atom": "La13", "bonds_angstrom": {"O204": 2.286, "O37": 2.315, "O69": 2.455, "O76": 2.524, "O38": 2.568, "O44": 2.608}, "iao_charge": 1.05, "iao_charge_in_the_clean_stack": 1.11}, {"atom": "O41", "bonds_angstrom": {"La25": 2.349, "La31": 2.513, "La6": 2.555, "La27": 2.743}, "bond_angles_degrees": [85.9, 97.0, 100.6, 107.3, 111.1, 148.8], "iao_charge": -0.78, "iao_charge_in_the_clean_stack": -0.76}], "distances_across_the_defect_angstrom": {"Hf107–Hf116": 3.24, "Hf116–La26": 3.49, "Hf107–La26": 3.56, "Hf116–La35": 3.6, "Hf107–La35": 3.97, "La35–La26": 4.13}, "new_bonds_angstrom": {"La3–O81": 3.1, "La27–O41": 2.74, "La32–O147": 2.93, "La35–O80": 2.77}, "broken_bonds_angstrom": {"La13–O41": 3.79}, "largest_move_of_a_host_atom_angstrom": {"within 5 Å": 0.47, "beyond": 0.74}, "hirshfeld_spins": {"Hf107": 0.23, "Hf116": 0.17, "La32": 0.14}, "hyperfine_couplings_MHz": [{"atom": "La32", "isotope": "La-139", "isotropic": 77.7, "principal_values": [60.9, 63.9, 108.2]}, {"atom": "La35", "isotope": "La-139", "isotropic": 89.7, "principal_values": [82.3, 84.8, 101.9]}, {"atom": "La26", "isotope": "La-139", "isotropic": 50.6, "principal_values": [38.5, 46.3, 67.0]}, {"atom": "Hf116", "isotope": "Hf-177", "isotropic": -19.8, "principal_values": [-29.5, -24.0, -5.9]}], "localised_orbitals": [{"eV": 2.37, "spin": "up", "filling": 1.0, "share_on_the_near_atoms": 0.88, "largest_shares": {"Hf107": 0.26, "Hf116": 0.25, "La26": 0.1, "La35": 0.07}}, {"eV": 2.71, "spin": "down", "filling": 1.0, "share_on_the_near_atoms": 0.9, "largest_shares": {"Hf116": 0.27, "Hf107": 0.27, "La26": 0.09, "La35": 0.08}}, {"eV": 3.59, "spin": "up", "filling": 1.0, "share_on_the_near_atoms": 0.76, "largest_shares": {"Hf107": 0.2, "Hf116": 0.16, "La32": 0.09, "La26": 0.08}}, {"eV": 4.87, "spin": "down", "filling": 0.0, "share_on_the_near_atoms": 0.63, "largest_shares": {"Hf107": 0.16, "La26": 0.08, "La32": 0.07}}], "included_correction_for_periodic_images_eV": 0.03, "near_atoms_angstrom": {"Hf116": [-0.92, 1.7, -0.52], "Hf107": [-1.0, -0.81, 1.54], "La35": [2.3, 0.07, -0.49], "O151": [-1.78, 1.21, 1.35], "O62": [1.05, -1.98, -1.24], "La26": [-1.24, -1.47, -1.96], "O80": [0.84, 2.28, -1.31], "O152": [0.82, -0.04, 2.68], "O81": [-1.26, 0.9, -2.37], "O135": [-1.22, -2.56, 0.23], "O194": [2.34, -1.74, 1.13], "O131": [0.74, 2.6, 1.64], "Hf92": [0.82, -3.27, 0.23], "O179": [0.28, -2.59, 2.27], "O64": [2.12, 0.14, -2.83], "O147": [-3.07, -1.27, 1.67], "O169": [3.38, 1.28, 1.39], "O156": [-2.91, 2.45, -0.89], "O85": [-0.99, 3.82, 0.32], "O165": [-1.81, -0.28, 3.56], "O65": [-3.49, -1.83, -1.0], "O58": [3.89, -1.98, -1.18], "O87": [4.69, 1.37, -0.94], "O75": [0.34, -3.13, -3.91], "O40": [-2.72, -2.0, -3.8], "O37": [-2.78, 2.42, -5.31], "O69": [-5.4, 1.17, -5.67], "La13": [-4.41, 3.1, -6.81], "O38": [-4.04, 5.32, -5.58], "O76": [-2.94, 1.65, -8.25], "O204": [4.59, 4.2, -6.84], "O44": [-3.23, 4.79, -8.41], "La31": [3.42, 0.88, -9.73], "La6": [-3.09, 2.64, -10.48], "O41": [5.38, 2.34, -10.33], "La25": [4.69, 4.57, -10.07], "La27": [4.98, 1.47, 11.96]}}, "change of HSE06's formation energy in a cell of twice the area, eV": -0.07}, {"charge": "−2", "formation_energy_eV": {"HSE06": 14.94, "HISS": 16.48, "r²SCAN": 13.85}, "in_HSE06": {"net_spin_moment_mu_B": 0, "atoms": [{"atom": "Hf107", "bonds_angstrom": {"O147": 2.132, "O151": 2.15, "O135": 2.22, "O165": 2.268, "O152": 2.398, "O179": 2.402}, "iao_charge": 1.11, "iao_charge_in_the_clean_stack": 1.56}, {"atom": "Hf116", "bonds_angstrom": {"O80": 2.043, "O81": 2.073, "O151": 2.135, "O156": 2.167, "O85": 2.307}, "iao_charge": 1.09, "iao_charge_in_the_clean_stack": 1.47}, {"atom": "La35", "bonds_angstrom": {"O64": 2.355, "O194": 2.438, "O169": 2.504, "O62": 2.524, "O80": 2.688, "O58": 2.791, "O87": 2.8}, "iao_charge": 0.97, "iao_charge_in_the_clean_stack": 1.14}, {"atom": "La26", "bonds_angstrom": {"O135": 2.425, "O40": 2.459, "O65": 2.47, "O81": 2.478, "O62": 2.482}, "iao_charge": 0.79, "iao_charge_in_the_clean_stack": 1.14}, {"atom": "La13", "bonds_angstrom": {"O204": 2.286, "O37": 2.307, "O69": 2.436, "O76": 2.524, "O38": 2.567, "O44": 2.608}, "iao_charge": 1.04, "iao_charge_in_the_clean_stack": 1.11}, {"atom": "O41", "bonds_angstrom": {"La25": 2.355, "La31": 2.521, "La6": 2.569, "La27": 2.716}, "bond_angles_degrees": [86.2, 98.2, 99.5, 107.2, 112.0, 149.1], "iao_charge": -0.79, "iao_charge_in_the_clean_stack": -0.76}, {"atom": "O75", "bonds_angstrom": {"La15": 2.292, "La2": 2.396, "La17": 2.419}, "bond_angles_degrees": [95.8, 116.8, 129.3], "iao_charge": -0.73, "iao_charge_in_the_clean_stack": -0.75}, {"atom": "Hf95", "bonds_angstrom": {"O131": 2.006, "O82": 2.092, "O85": 2.098, "O173": 2.153, "O134": 2.177, "O196": 2.196, "O151": 2.822}, "iao_charge": 1.52, "iao_charge_in_the_clean_stack": 1.52}], "distances_across_the_defect_angstrom": {"Hf107–Hf116": 3.14, "Hf116–La26": 3.36, "Hf107–La26": 3.44, "Hf116–La35": 3.57, "Hf107–La35": 3.92, "La35–La26": 4.07}, "new_bonds_angstrom": {"La3–O81": 2.89, "La27–O41": 2.72, "La32–O147": 2.82, "La35–O80": 2.69, "Hf95–O151": 2.82}, "broken_bonds_angstrom": {"La13–O41": 3.81, "La26–O75": 3.26, "Hf95–O167": 2.88}, "largest_move_of_a_host_atom_angstrom": {"within 5 Å": 0.5, "beyond": 0.76}, "localised_orbitals": [{"eV": 2.74, "spin": "both", "filling": 1.0, "share_on_the_near_atoms": 0.89, "largest_shares": {"Hf116": 0.27, "Hf107": 0.27, "La35": 0.08}}, {"eV": 3.95, "spin": "both", "filling": 1.0, "share_on_the_near_atoms": 0.76, "largest_shares": {"Hf107": 0.21, "Hf116": 0.16, "La32": 0.1}}], "included_correction_for_periodic_images_eV": 0.14, "near_atoms_angstrom": {"Hf107": [-1.05, -0.75, 1.47], "Hf116": [-0.96, 1.67, -0.54], "La35": [2.24, 0.1, -0.5], "O62": [1.04, -1.98, -1.28], "O151": [-1.75, 1.28, 1.41], "La26": [-1.29, -1.38, -1.9], "O80": [0.85, 2.25, -1.3], "O152": [0.88, 0.01, 2.69], "O135": [-1.24, -2.57, 0.21], "O81": [-1.3, 1.03, -2.48], "O194": [2.33, -1.74, 1.1], "O131": [0.75, 2.63, 1.65], "Hf92": [0.8, -3.24, 0.21], "O179": [0.28, -2.59, 2.26], "O64": [2.12, -2.85], "O147": [-3.11, -1.26, 1.65], "O169": [3.38, 1.28, 1.39], "O156": [-2.96, 2.43, -0.86], "O85": [-1.01, 3.82, 0.32], "O165": [-1.83, -0.27, 3.54], "O65": [-3.54, -1.9, -1.02], "Hf95": [-0.75, 3.73, 2.4], "O58": [3.91, -2.02, -1.2], "La17": [2.49, -2.28, -3.13], "O196": [-1.29, 2.29, 3.96], "O87": [4.67, 1.39, -0.96], "O40": [-2.68, -1.99, -3.83], "O75": [0.43, -3.2, -4.0], "O82": [-2.83, 3.73, 2.17], "O134": [0.44, -5.46, 2.19], "La2": [-0.53, -2.11, -5.9], "O37": [-2.76, 2.43, -5.31], "O173": [-1.49, 5.12, 3.87], "La15": [1.03, -5.4, -3.73], "O69": [-5.38, 1.16, -5.69], "La13": [-4.39, 3.09, -6.81], "O38": [-4.01, 5.33, -5.61], "O76": [-2.91, 1.62, -8.24], "O204": [4.61, 4.2, -6.87], "O44": [-3.22, 4.73, -8.46], "La31": [3.42, 0.87, -9.73], "La6": [-3.06, 2.65, -10.46], "O41": [5.39, 2.32, -10.34], "La25": [4.73, 4.56, -10.03], "La27": [4.99, 1.48, 11.97]}}}], "to_add_to_HSE06's_formation_energies_eV": {"with O from amorphous HfO₂ that is in equilibrium with the element Hf": -5.2}, "agreement_of_the_functionals": {"formation_energies_of_one_sign": "4 of 5"}, "run_times": ["r²SCAN relaxation in our DFT code (210 atoms): 86 s on 16 vCPUs (AMD EPYC).", "search of the defect's forms with the learned potential PET-MAD, 2 runs (209 atoms): 212 to 223 s each on 16 vCPUs (Intel Xeon).", "r²SCAN single point with a search for lower states in our DFT code (210 atoms): 409 s on 16 vCPUs (AMD EPYC).", "r²SCAN rough single points on the proposed forms in our DFT code (209 atoms): 483 s on 16 vCPUs (Intel Xeon).", "r²SCAN relaxation in our DFT code, 18 runs (209 to 210 atoms): 14 to 38 s each on one H100.", "relaxations with a learned potential, and not DFT, 10 runs (209 atoms): 8 to 18 s each on one shared H100.", "r²SCAN single point with a search for lower states in our DFT code, 5 runs (209 atoms): 17 to 32 s each on one H100.", "HSE06 relaxation in our DFT code, 2 runs (210 to 420 atoms): 26 to 34 s each on one H200.", "HSE06 single point with a search for lower states in our DFT code (210 atoms): 53 s on one H200.", "HSE06 relaxation in our DFT code, 10 runs (209 to 419 atoms): 29 to 166 s each on one H100.", "HSE06 single point with a search for lower states in our DFT code, 12 runs (209 atoms): 50 to 320 s each on one H100.", "HISS single point with a search for lower states in our DFT code, 5 runs (209 atoms): 69 to 111 s each on one H100.", "HISS single point with a search for lower states in our DFT code (210 atoms): 81 s on one H200.", "TASK single point with a search for lower states in our DFT code, 5 runs (209 atoms): 19 to 34 s each on one H100.", "TASK single point with a search for lower states in our DFT code (210 atoms): 364 s on 16 vCPUs (AMD EPYC)."]}